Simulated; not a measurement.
{"material": "amorphous Nb₀.₆Al₀.₄O₂.₁ on GaN", "family": "amorphous insulators on GaN and silicon carbide", "design": {"channel": "GaN", "host": "Nb", "guest": "Al", "share": 0.4, "nitrogen": 0}, "what": "one cell of amorphous Nb₀.₆Al₀.₄O₂.₁", "formula": "Al14Nb20O71", "method": "Quenched from the melt with the learned potential PET-MAD, which also gave the vibrations, and relaxed with its cell in r²SCAN (our DFT code). The gap with vibrations is from one snapshot, so its difference from the gap at rest is noisy. A gap is at Γ. It passes over one filled level for every 20 anions, and up to as many empty ones that are spread over fewer than ten atoms. The number of empty levels that are passed over is 2 in r²SCAN, 2 in HSE06, and in dielectric-dependent PBE0 2 at rest and 1 in the snapshot. So those four gaps may not all end on the same level. With 1 empty level passed over in each, and the same filled ones, the gaps would be 3.68, 4.78, 5.85 and 5.86 eV. Our DFT code is version 0.2.0, and VASP is version 6.6.1, in our patched build r10. PET-MAD gives forces in two ways, as the gradient of its energy and by a quicker direct prediction, which needn't agree with it. This cell was quenched with the gradient, and the glasses in the method's own check against measurements with the direct forces. The optical permittivity is from r²SCAN in VASP.", "check_against_measurements": {"summary": "Barriers for holes were compared with 18 photoemission values from three groups, mostly of simple oxides on GaN. A change of insulator within one group's values was 0.63 eV off, against 1.03 eV for predicting no change, but among the metal oxides alone it was hardly better than predicting no change. Barriers for electrons failed the same check (1.6 eV off, no better than no change), and oxynitrides, the interface's own dipole and the other properties are unchecked.", "properties": {"barrier for holes": {"bar": "missed, with an error in a change of 0.63 eV, where 0.5 was allowed and predicting no change gives 1.03", "least_change_taken_as_resolved": "0.65 eV"}}, "failed": {"barrier for electrons": "an error in a change of 1.63 eV, against a bar of 0.50 and 1.60 for predicting no change"}}, "known_limit": "Against 12 measured cases on GaN and SiC, ten of this method's conduction edges were within about 0.8 eV, as often high as low. MgO's was about 3 eV too low, and that of an oxide of Al and Ti 1.5 eV too high. So a change in the barrier for electrons between insulators was no better than predicting none.", "caveats": ["By our own rule, a cell is partly crystallised if its cations' strongest Bragg peak is over half a perfect crystal's. Glassy ones have 0.15 to 0.4 of it, and some lie between.", "The hybrid's gaps of these glasses can miss those of real films by about 2 eV either way. Silica's is 9.9 eV against a measured 8.9 (Afanas'ev and Stesmans, 2000), and MgO's barriers on GaN are 2.3 eV for holes and 0.1 for electrons, against a measured 1.2 and 2.8 (Supardan and colleagues, 2019)."], "quench_ps": 14.4, "partly_crystallised": false, "density_g_cm3": 3.704, "optical_permittivity_zz": 3.546, "gap_ev": {"r2scan": 3.868, "hse06": 4.95, "dielectric_dependent_pbe0": 6.022, "dielectric_dependent_pbe0_with_vibrations": 5.86}, "cations": {"Al": {"anions_around": 4.143, "median_bond_angstrom": 1.768}, "Nb": {"anions_around": 5.4, "median_bond_angstrom": 1.924}}, "largest_force_left_ev_angstrom": 0.059, "structure_from_learned_potential": {"lattice_angstrom": [[11.475, 0.0, 0.0], [0.0, 11.475, 0.0], [0.0, 0.0, 11.475]], "sites_fractional": [["O", 0.6494, 0.6669, 0.4228], ["Al", 0.3276, 0.2191, 0.9024], ["Nb", 0.3498, 0.9255, 0.8418], ["O", 0.9696, 0.6653, 0.2146], ["Al", 0.4906, 0.3943, 0.7614], ["Al", 0.1584, 0.4288, 0.9557], ["O", 0.5202, 0.9661, 0.8603], ["O", 0.2835, 0.5795, 0.6877], ["O", 0.9408, 0.3155, 0.8956], ["O", 0.4381, 0.2138, 0.0135], ["O", 0.4159, 0.7453, 0.8665], ["O", 0.2411, 0.9577, 0.3497], ["O", 0.6962, 0.9941, 0.6629], ["Nb", 0.6447, 0.9466, 0.9569], ["O", 0.9795, 0.5612, 0.6095], ["Nb", 0.8147, 0.6131, 0.6805], ["Al", 0.0182, 0.7091, 0.559], ["Nb", 0.9375, 0.551, 0.9316], ["Al", 0.7033, 0.1453, 0.6303], ["Al", 0.6918, 0.2835, 0.3742], ["O", 0.3878, 0.2851, 0.779], ["O", 0.8463, 0.4838, 0.7843], ["O", 0.2991, 0.0728, 0.8768], ["O", 0.8749, 0.7533, 0.5894], ["O", 0.4723, 0.6356, 0.6158], ["Al", 0.4101, 0.6355, 0.7596], ["Nb", 0.2941, 0.9333, 0.5018], ["O", 0.2842, 0.178, 0.5789], ["O", 0.6127, 0.2167, 0.2549], ["O", 0.9651, 0.9101, 0.7612], ["O", 0.6412, 0.0638, 0.0693], ["O", 0.1839, 0.5568, 0.5002], ["O", 0.8417, 0.6834, 0.0171], ["O", 0.7945, 0.4783, 0.9895], ["O", 0.6932, 0.5343, 0.6089], ["Nb", 0.4366, 0.24, 0.5814], ["O", 0.0627, 0.7336, 0.4195], ["Nb", 0.3328, 0.9382, 0.1997], ["Nb", 0.1315, 0.5002, 0.6569], ["O", 0.3432, 0.9245, 0.6861], ["O", 0.0515, 0.7093, 0.9726], ["O", 0.8307, 0.3126, 0.3099], ["O", 0.4392, 0.0541, 0.2311], ["Nb", 0.0722, 0.5997, 0.3278], ["Nb", 0.8121, 0.9874, 0.3878], ["O", 0.1134, 0.7356, 0.676], ["O", 0.103, 0.504, 0.8276], ["O", 0.5376, 0.398, 0.1028], ["O", 0.3892, 0.8046, 0.2705], ["Nb", 0.4513, 0.5014, 0.0233], ["O", 0.6117, 0.8179, 0.0452], ["O", 0.1373, 0.3464, 0.6346], ["O", 0.4145, 0.5848, 0.4039], ["O", 0.2153, 0.6172, 0.2606], ["O", 0.6319, 0.386, 0.8076], ["Nb", 0.1195, 0.1597, 0.5996], ["O", 0.1962, 0.8623, 0.8734], ["Al", 0.3236, 0.6266, 0.5345], ["Nb", 0.7872, 0.6697, 0.328], ["O", 0.4383, 0.9985, 0.4702], ["O", 0.8676, 0.9677, 0.5371], ["O", 0.3806, 0.8755, 0.0481], ["Nb", 0.5667, 0.5442, 0.4941], ["O", 0.1805, 0.2772, 0.9251], ["O", 0.2961, 0.4548, 0.0155], ["O", 0.8228, 0.8327, 0.3291], ["O", 0.9605, 0.8996, 0.1193], ["O", 0.1843, 0.0018, 0.1363], ["O", 0.928, 0.6754, 0.806], ["O", 0.0583, 0.1503, 0.7457], ["Al", 0.7174, 0.5991, 0.0494], ["Nb", 0.0297, 0.0464, 0.1392], ["Nb", 0.5809, 0.2189, 0.0924], ["O", 0.4158, 0.6357, 0.1237], ["O", 0.7208, 0.7431, 0.7314], ["O", 0.4753, 0.4029, 0.6042], ["O", 0.0062, 0.0999, 0.9918], ["O", 0.057, 0.2119, 0.2007], ["O", 0.7805, 0.2134, 0.745], ["O", 0.578, 0.6146, 0.9878], ["O", 0.0403, 0.4828, 0.0375], ["O", 0.6246, 0.4189, 0.4124], ["O", 0.916, 0.0665, 0.287], ["Nb", 0.8066, 0.8865, 0.698], ["Al", 0.4747, 0.7486, 0.0177], ["Al", 0.9597, 0.7524, 0.0887], ["Nb", 0.7762, 0.3294, 0.8587], ["O", 0.777, 0.9276, 0.8682], ["O", 0.7163, 0.6036, 0.2007], ["O", 0.7046, 0.263, 0.9962], ["O", 0.7326, 0.1854, 0.4862], ["O", 0.4858, 0.2168, 0.4318], ["O", 0.1458, 0.003, 0.5656], ["Al", 0.0451, 0.206, 0.8881], ["Al", 0.3635, 0.6552, 0.272], ["O", 0.6545, 0.0046, 0.3611], ["O", 0.5534, 0.1706, 0.6596], ["Al", 0.5199, 0.0792, 0.3616], ["O", 0.4423, 0.5115, 0.8456], ["Nb", 0.9856, 0.2811, 0.3269], ["Nb", 0.0614, 0.7931, 0.8189], ["O", 0.2998, 0.7744, 0.5044], ["O", 0.0549, 0.4273, 0.3316], ["O", 0.0244, 0.2085, 0.4725], ["O", 0.8867, 0.5754, 0.4016]]}, "structure_after_r2scan": {"lattice_angstrom": [[11.482, 0.276, -0.118], [0.276, 11.676, 0.078], [-0.118, 0.078, 11.282]], "sites_fractional": [["O", 0.6452, 0.6614, 0.4134], ["Al", 0.3355, 0.2209, 0.9043], ["Nb", 0.3393, 0.9258, 0.8571], ["O", 0.9629, 0.6702, 0.2187], ["Al", 0.4927, 0.395, 0.7566], ["Al", 0.1658, 0.4305, 0.9615], ["O", 0.513, 0.9572, 0.8706], ["O", 0.2853, 0.5817, 0.6876], ["O", 0.9511, 0.3313, 0.8938], ["O", 0.447, 0.2134, 0.0165], ["O", 0.409, 0.7433, 0.8699], ["O", 0.238, 0.959, 0.3567], ["O", 0.6987, 0.0038, 0.6732], ["Nb", 0.6409, 0.9378, 0.9672], ["O", 0.9893, 0.5686, 0.6103], ["Nb", 0.8157, 0.6163, 0.6725], ["Al", 0.0187, 0.7164, 0.5642], ["Nb", 0.9384, 0.5452, 0.9278], ["Al", 0.713, 0.1489, 0.6274], ["Al", 0.6988, 0.2841, 0.3689], ["O", 0.3936, 0.2901, 0.7818], ["O", 0.8496, 0.4869, 0.7769], ["O", 0.3026, 0.0785, 0.8796], ["O", 0.8727, 0.7567, 0.5871], ["O", 0.4733, 0.6329, 0.6139], ["Al", 0.411, 0.6401, 0.758], ["Nb", 0.2905, 0.927, 0.5149], ["O", 0.2922, 0.172, 0.5904], ["O", 0.6224, 0.2299, 0.2441], ["O", 0.9527, 0.9094, 0.7651], ["O", 0.6529, 0.0637, 0.0675], ["O", 0.1879, 0.556, 0.4946], ["O", 0.8415, 0.6753, 0.0143], ["O", 0.7963, 0.4764, 0.9837], ["O", 0.6967, 0.5321, 0.6041], ["Nb", 0.4365, 0.2438, 0.578], ["O", 0.0605, 0.735, 0.4219], ["Nb", 0.3213, 0.9359, 0.2062], ["Nb", 0.1394, 0.5011, 0.6574], ["O", 0.3334, 0.9127, 0.6973], ["O", 0.0526, 0.7056, 0.9758], ["O", 0.8357, 0.3195, 0.3109], ["O", 0.4277, 0.0445, 0.237], ["Nb", 0.075, 0.6018, 0.3318], ["Nb", 0.8028, 0.9838, 0.3826], ["O", 0.1133, 0.7424, 0.6835], ["O", 0.1091, 0.5034, 0.8287], ["O", 0.5537, 0.3996, 0.0825], ["O", 0.3815, 0.8001, 0.2726], ["Nb", 0.4564, 0.5068, 0.017], ["O", 0.6029, 0.819, 0.0644], ["O", 0.1487, 0.3498, 0.6336], ["O", 0.412, 0.5826, 0.4003], ["O", 0.2107, 0.6234, 0.2552], ["O", 0.6375, 0.3881, 0.7963], ["Nb", 0.127, 0.1665, 0.6049], ["O", 0.1816, 0.8751, 0.8818], ["Al", 0.3245, 0.6238, 0.5319], ["Nb", 0.7874, 0.669, 0.3244], ["O", 0.4348, 0.9841, 0.4857], ["O", 0.8581, 0.9622, 0.5342], ["O", 0.3699, 0.8735, 0.0469], ["Nb", 0.5697, 0.5427, 0.4898], ["O", 0.1883, 0.2803, 0.934], ["O", 0.3047, 0.4568, 0.0166], ["O", 0.8098, 0.8311, 0.3246], ["O", 0.9516, 0.898, 0.0992], ["O", 0.1695, 0.9915, 0.1374], ["O", 0.9264, 0.6749, 0.8034], ["O", 0.0682, 0.1599, 0.7526], ["Al", 0.7194, 0.5944, 0.0461], ["Nb", 0.014, 0.0406, 0.1359], ["Nb", 0.5965, 0.2209, 0.0832], ["O", 0.4165, 0.6354, 0.1238], ["O", 0.7132, 0.7396, 0.7196], ["O", 0.4674, 0.4046, 0.5971], ["O", 0.9985, 0.1122, 0.9911], ["O", 0.0506, 0.2017, 0.2079], ["O", 0.7958, 0.2186, 0.7364], ["O", 0.5788, 0.6213, 0.9868], ["O", 0.0454, 0.4833, 0.0412], ["O", 0.6228, 0.4137, 0.4113], ["O", 0.9035, 0.0526, 0.2751], ["Nb", 0.7999, 0.8819, 0.6998], ["Al", 0.4722, 0.7492, 0.0227], ["Al", 0.9534, 0.7501, 0.0857], ["Nb", 0.7841, 0.3322, 0.8505], ["O", 0.7661, 0.8985, 0.8746], ["O", 0.7234, 0.5939, 0.1992], ["O", 0.722, 0.2579, 0.9858], ["O", 0.7383, 0.1811, 0.4791], ["O", 0.4743, 0.2046, 0.4268], ["O", 0.1459, 0.0115, 0.5706], ["Al", 0.0527, 0.216, 0.8953], ["Al", 0.3584, 0.6547, 0.2681], ["O", 0.6439, 0.0063, 0.3632], ["O", 0.5638, 0.1847, 0.6562], ["Al", 0.5021, 0.0623, 0.3737], ["O", 0.4489, 0.5136, 0.8411], ["Nb", 0.9926, 0.2925, 0.3253], ["Nb", 0.0571, 0.7946, 0.8274], ["O", 0.2942, 0.7711, 0.5077], ["O", 0.0629, 0.4331, 0.3239], ["O", 0.0294, 0.2189, 0.4736], ["O", 0.8883, 0.5776, 0.4084]]}, "run_times": ["r²SCAN and HSE06 on the channel's crystal in our DFT code (4 atoms): 11 s on 16 vCPUs (Intel Xeon).", "melt and quench of the insulator on the channel with PET-MAD, 10 runs (289 atoms): 670 to 1,972 s each on 16 vCPUs (AMD EPYC, Intel Xeon).", "r²SCAN relaxation of the stack in our DFT code, 10 runs (379 atoms): 391 to 1,226 s each on 16 vCPUs (AMD EPYC, Intel Xeon).", "melt, quench and vibrations of the glass with PET-MAD, on its energy's gradient, 6 runs (105 atoms): 3,026 to 4,786 s each on 4 vCPUs (AMD EPYC).", "r²SCAN relaxation of the glass in our DFT code, 6 runs (105 atoms): 256 to 682 s each on 16 vCPUs (AMD EPYC, Intel Xeon).", "levels of the glass in our DFT code, once with HSE06 and twice with dielectric-dependent PBE0, 6 runs (105 atoms): 210 to 776 s each on 16 vCPUs (AMD EPYC, Intel Xeon)."]}